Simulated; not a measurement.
{"formula": "AgIr(SO4)2", "space_group": "C2/m", "property": "point defect", "of": {"defect": "interstitial Ag"}, "method": {"name": "r²SCAN supercell at one k-point, searched from several starting structures in PBEsol, corrected for its size, and set against HSE06's band edges", "program": "VASP 6.6.1, with our DFT code for the band edges and the permittivity, and pydefect 0.10.1 for the correction"}, "notes": ["Charges from +3 to −3 were calculated, in a supercell of 96 atoms whose images lie 10.5 Å apart. There, at one mean-value k-point, away from Γ, VASP relaxed 14 defect structures with PBEsol, and then, with r²SCAN, the best at each charge that the defect held. A relaxation stops, often at its first step in the second functional, once it is predicted to gain under 4 meV more in the first or 8 meV in the second, and that gain is counted. One that runs out of steps may have up to 50 meV left. The size correction (after Kumagai and Oba) uses a static permittivity of 5.0 to 9.9 by axis.", "Each charge's spin was chosen at a k-point that splits degenerate levels, and in PBEsol unless another came close there, so a higher one may be the true one. Only its likeliest places were calculated, so a lower one may have been missed. Only the nearest neighbours are listed, so longer bonds may be left out.", "The remaining notes are on the crystal's structure and ground state.", "r²SCAN puts Cu's and Ag's filled d levels too high, so such a compound's gap is typically 0.8 to 1.5 eV too narrow, and can close."], "caution": "Some of these results are doubtful; see the notes after them.", "structure": {"cell": {"a": 7.971, "b": 5.164, "c": 7.334, "beta": 93.21}, "sites": [["Ag", "2a", 0, 0, 0], ["Ir", "2c", 0, 0, 0.5], ["S", "4i", 0.3666, 0, 0.7143], ["O", "4i", 0.2544, 0, 0.5464], ["O", "4i", 0.2884, 0, 0.8865], ["O", "8j", 0.0209, 0.2643, 0.2932]], "relaxed_in": "r²SCAN", "starting_structure": "a calculated one, made by putting other elements into a structure from the Materials Project or the Crystallography Open Database and relaxing it with the learned potential PET-OMat"}, "values": {"stable_charges": null, "transition_levels": null, "formation_energy_with_fermi_level_at_valence_band_top_eV": null, "formation_energy_with_fermi_level_in_mid_gap_eV": null}, "ground_state": {"method": "r²SCAN", "program": "our DFT code", "energy_above_hull_meV_per_atom": 0, "magnetic_order": "none"}, "notes_on_the_results": {"notes": ["The band edges are HSE06's, by our DFT code, 3.6 eV apart. Aligned by the mean electrostatic potential, HSE06's valence-band top lies 0.92 eV below r²SCAN's, and its conduction-band bottom 0.59 eV above r²SCAN's, whose gap is 2.11 eV with the supercell's settings. These values leave out spin–orbit coupling, which hardly changes the ground state's gap. Unless it is said below, a deep level stays put while those edges move, so its depth changes by that edge's shift.", "The defect's levels aren't settled, since at a charge of −1 a run didn't finish or didn't settle, and at a charge of −3 the whole cell rearranged. Started from the same rearrangement, the perfect supercell gains nothing that matters in PBEsol, so the rearrangement is the defect's own, and reaches too far for this cell.", "The study goes on without counting those runs of the defect, so none of the numbers below is settled. That leaves no calculated state at a charge of −3, though one there may be stable. It may lie far lower, so any formation energy below may be far too high, and any charge beyond those that were calculated is a guess. As the Fermi level rises through the gap, the defect's charge goes from +1 to 0, then −1. (+1/0) lies 2.64 eV above the valence-band top and 0.98 eV below the conduction-band bottom. (0/−1) lies 2.64 eV above the valence-band top and 0.98 eV below the conduction-band bottom. A missing state could only deepen the donor level.", "At a charge of +1, it has 6 O at 2.23 to 2.65 Å. At a charge of 0, with one unpaired electron and 79% of the atoms' spin on two Ir, it has 6 O at 2.25 to 2.65 Å. At a charge of −1, with two unpaired electrons and 85% of the atoms' spin on two Ir, it has 8 O at 2.33 to 2.84 Å and 1 Ag at 2.82 Å.", "Formation energy, not settled: 2.10 eV with the Fermi level in mid-gap (0.29 eV at the valence-band top and 1.95 eV at the conduction-band bottom), under the conditions of growth that favour the defect most, with a chemical potential, counted from the element at 0 K, of −0.47 eV for Ag, in equilibrium with solid IrO₂ from the Materials Project, solid Ir₂S₃ from the Materials Project and solid Ag₂S₂O₇ from the Materials Project. Under the conditions that favour it least, it costs 0.28 eV more.", "At a charge of 0 the defect can capture a hole from the valence-band top, which frees 2.64 eV. Its luminescence isn't settled, since its levels aren't, so these numbers are only for information. The atoms then move, by 2.3 amu^½ Å in mass-weighted distance, and give 0.64 eV to phonons, so the emission peaks at 2.00 eV. Of that relaxation, 0.21 eV is the correction for the cell's size, mostly for the ions' polarisation beyond it. The motion and its forces are only those within the cell. By the forces that set off that motion, the phonons' mean energy is 72 meV, and so the Huang–Rhys factor is 8.8. That makes the band 0.51 eV wide at half its height in the cold, and 0.54 eV at 300 K. The two states' parabolas cross 1.6 eV up, which is the classical barrier to capture without light. Any error in HSE06's gap passes into these energies.", "At a charge of −1 and −3 at least one starting structure didn't settle, or rearranged the whole cell, and is left out. Where Ag has a partly filled d or f shell, its levels are less sure, since r²SCAN misplaces such a shell.", "These further numbers aren't settled. A state at a charge of −3 isn't counted, since the whole cell rearranged. If it is counted, then by r²SCAN's own states, at +1, 0, −1 and −3, (−1/−3) lies 0.45 eV below the conduction-band bottom."], "on_the_method": {"known_error": "This sort of defect wasn't checked systematically, but donors' levels deeper than 0.1 eV were 0.4 eV from measured ones on average, and anion vacancies' 0.6 eV; formation energies were 0.5 eV off for Schottky and Frenkel pairs, nearly all in halides, and a like calculation of neutral oxygen vacancies was 0.8 eV off."}}, "run_times": {"this_property": ["Our DFT code, r²SCAN single point (12 atoms, 64 k-points): 7 s on 4 vCPUs (Intel Xeon 6975P-C).", "Our DFT code, HSE06 single point with band energies (12 atoms, 64 k-points, bands at 3 k-points): 55 s on 16 vCPUs (Intel Xeon).", "Our DFT code, r²SCAN single point with band energies (12 atoms, 147 k-points, bands at 4 k-points): 7 s on 4 vCPUs (AMD EPYC 9R45).", "Our DFT code, r²SCAN DFPT Γ-point phonons, permittivity and Born charges with their ground state (12 atoms, 96 k-points, further k-points of its own for the field's response): 40 s on 16 vCPUs (AMD EPYC).", "pydefect, finite-size charge corrections, 19 runs: 2 to 4 s each on 4 vCPUs, summing to 47 s.", "Its runs, timed or not, include those on the perfect crystal, and any on an element, but not those behind its hull of competing phases."]}}